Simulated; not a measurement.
{"material": "amorphous TiZnO₃ on 4H-SiC", "family": "amorphous insulators on GaN and silicon carbide", "design": {"channel": "4H-SiC", "host": "Ti", "guest": "Zn", "share": 0.5, "nitrogen": 0}, "what": "one periodic stack of amorphous TiZnO₃ and 4H-SiC(0001), with two interfaces", "formula": "Ti22Zn22C120H24O78Si120", "method": "Quenched from the melt with the learned potential PET-MAD, and partly relaxed in r²SCAN with the channel's inner planes held. The barriers use this stack's line-up, HSE06 edges for the channel, and dielectric-dependent PBE0 edges for the vibrating glass. The channel is two mirrored halves, whose backs are capped with hydrogen and face each other across a gap.", "check_against_measurements": {"summary": "Barriers for holes were compared with 18 photoemission values from three groups, mostly of simple oxides on GaN. A change of insulator within one group's values was 0.63 eV off, against 1.03 eV for predicting no change, but among the metal oxides alone it was hardly better than predicting no change. Barriers for electrons failed the same check (1.6 eV off, no better than no change), and oxynitrides, the interface's own dipole and the other properties are unchecked.", "properties": {"barrier for holes": {"bar": "missed, with an error in a change of 0.63 eV, where 0.5 was allowed and predicting no change gives 1.03", "least_change_taken_as_resolved": "0.65 eV"}}, "failed": {"barrier for electrons": "an error in a change of 1.63 eV, against a bar of 0.50 and 1.60 for predicting no change"}}, "known_limit": "Against 12 measured cases on GaN and SiC, ten of this method's conduction edges were within about 0.8 eV, as often high as low. MgO's was about 3 eV too low, and that of an oxide of Al and Ti 1.5 eV too high. So a change in the barrier for electrons between insulators was no better than predicting none.", "caveats": ["By our own rule, a cell is partly crystallised if its cations' strongest Bragg peak is over half a perfect crystal's. Glassy ones have 0.15 to 0.4 of it, and some lie between.", "The hybrid's gaps of these glasses can miss those of real films by about 2 eV either way. Silica's is 9.9 eV against a measured 8.9 (Afanas'ev and Stesmans, 2000), and MgO's barriers on GaN are 2.3 eV for holes and 0.1 for electrons, against a measured 1.2 and 2.8 (Supardan and colleagues, 2019)."], "quench_ps": 15.0, "partly_crystallised": false, "strongest_bragg_peak_of_the_cations": 0.277, "barriers_ev": {"electrons": -0.191, "holes": 1.933}, "r2scan_gap_at_one_k_point_ev": 1.842, "largest_force_left_ev_angstrom": 0.065, "structure_from_learned_potential": {"lattice_angstrom": [[9.228, 5.328, 0.0], [-9.228, 5.328, 0.0], [0.0, 0.0, 45.692]], "sites_fractional": [["Si", 0.0026, 0.5059, 0.5998], ["Si", 0.1673, 0.8369, 0.5995], ["Si", 0.9972, 0.0046, 0.6004], ["Si", 0.1665, 0.3352, 0.6011], ["Si", 0.3335, 0.6721, 0.5991], ["Si", 0.3323, 0.1677, 0.5997], ["Si", 0.4996, 0.503, 0.5996], ["Si", 0.6655, 0.8395, 0.5996], ["Si", 0.498, 0.0038, 0.5996], ["Si", 0.6679, 0.3359, 0.6001], ["Si", 0.8369, 0.6745, 0.5999], ["Si", 0.8331, 0.1705, 0.5997], ["C", 0.1671, 0.6707, 0.5854], ["C", 0.3326, 0.0023, 0.5854], ["C", 0.1658, 0.1696, 0.5866], ["C", 0.3322, 0.5027, 0.5865], ["C", 0.4992, 0.8374, 0.5855], ["C", 0.5003, 0.3357, 0.5862], ["C", 0.6671, 0.6713, 0.5864], ["C", 0.8326, 0.0038, 0.5856], ["C", 0.6662, 0.1693, 0.5861], ["C", 0.8344, 0.5044, 0.5864], ["C", 0.0019, 0.8397, 0.5862], ["C", 0.001, 0.337, 0.5865], ["Si", 0.1666, 0.6673, 0.5445], ["Si", 0.3331, 0.0002, 0.5446], ["Si", 0.1663, 0.1671, 0.5451], ["Si", 0.3328, 0.5001, 0.545], ["Si", 0.4999, 0.8341, 0.5446], ["Si", 0.5001, 0.3336, 0.5449], ["Si", 0.6667, 0.6675, 0.545], ["Si", 0.8333, 0.0006, 0.5447], ["Si", 0.6665, 0.167, 0.5448], ["Si", 0.8334, 0.5007, 0.545], ["Si", 0.0003, 0.8346, 0.5449], ["Si", 0.0003, 0.3339, 0.5451], ["C", 0.1667, 0.5, 0.531], ["C", 0.3333, 0.8333, 0.531], ["C", 0.1667, 1.0, 0.531], ["C", 0.3333, 0.3333, 0.531], ["C", 0.5, 0.6667, 0.531], ["C", 0.5, 0.1667, 0.531], ["C", 0.6667, 0.5, 0.531], ["C", 0.8333, 0.8333, 0.531], ["C", 0.6667, 1.0, 0.531], ["C", 0.8333, 0.3333, 0.531], ["C", 0.0, 0.6667, 0.531], ["C", 0.0, 0.1667, 0.531], ["Si", 0.1667, 0.5, 0.4896], ["Si", 0.3333, 0.8333, 0.4896], ["Si", 0.1667, 1.0, 0.4896], ["Si", 0.3333, 0.3333, 0.4896], ["Si", 0.5, 0.6667, 0.4896], ["Si", 0.5, 0.1667, 0.4896], ["Si", 0.6667, 0.5, 0.4896], ["Si", 0.8333, 0.8333, 0.4896], ["Si", 0.6667, 1.0, 0.4896], ["Si", 0.8333, 0.3333, 0.4896], ["Si", 0.0, 0.6667, 0.4896], ["Si", 0.0, 0.1667, 0.4896], ["C", 0.1667, 0.6667, 0.4758], ["C", 0.3333, 0.0, 0.4758], ["C", 0.1667, 0.1667, 0.4758], ["C", 0.3333, 0.5, 0.4758], ["C", 0.5, 0.8333, 0.4758], ["C", 0.5, 0.3333, 0.4758], ["C", 0.6667, 0.6667, 0.4758], ["C", 0.8333, 0.0, 0.4758], ["C", 0.6667, 0.1667, 0.4758], ["C", 0.8333, 0.5, 0.4758], ["C", 0.0, 0.8333, 0.4758], ["C", 0.0, 0.3333, 0.4758], ["Si", 0.1667, 0.6667, 0.4344], ["Si", 0.3333, 0.0, 0.4344], ["Si", 0.1667, 0.1667, 0.4344], ["Si", 0.3333, 0.5, 0.4344], ["Si", 0.5, 0.8333, 0.4344], ["Si", 0.5, 0.3333, 0.4344], ["Si", 0.6667, 0.6667, 0.4344], ["Si", 0.8333, 0.0, 0.4344], ["Si", 0.6667, 0.1667, 0.4344], ["Si", 0.8333, 0.5, 0.4344], ["Si", 0.0, 0.8333, 0.4344], ["Si", 0.0, 0.3333, 0.4344], ["C", 1.0, 0.5, 0.4208], ["C", 0.1667, 0.8333, 0.4208], ["C", 0.0, 0.0, 0.4208], ["C", 0.1667, 0.3333, 0.4208], ["C", 0.3333, 0.6667, 0.4208], ["C", 0.3333, 0.1667, 0.4208], ["C", 0.5, 0.5, 0.4208], ["C", 0.6667, 0.8333, 0.4208], ["C", 0.5, 1.0, 0.4208], ["C", 0.6667, 0.3333, 0.4208], ["C", 0.8333, 0.6667, 0.4208], ["C", 0.8333, 0.1667, 0.4208], ["Si", 1.0, 0.5, 0.3793], ["Si", 0.1667, 0.8333, 0.3793], ["Si", 0.0, 0.0, 0.3793], ["Si", 0.1667, 0.3333, 0.3793], ["Si", 0.3333, 0.6667, 0.3793], ["Si", 0.3333, 0.1667, 0.3793], ["Si", 0.5, 0.5, 0.3793], ["Si", 0.6667, 0.8333, 0.3793], ["Si", 0.5, 1.0, 0.3793], ["Si", 0.6667, 0.3333, 0.3793], ["Si", 0.8333, 0.6667, 0.3793], ["Si", 0.8333, 0.1667, 0.3793], ["C", 0.1667, 0.6667, 0.3655], ["C", 0.3333, 0.0, 0.3655], ["C", 0.1667, 0.1667, 0.3655], ["C", 0.3333, 0.5, 0.3655], ["C", 0.5, 0.8333, 0.3655], ["C", 0.5, 0.3333, 0.3655], ["C", 0.6667, 0.6667, 0.3655], ["C", 0.8333, 0.0, 0.3655], ["C", 0.6667, 0.1667, 0.3655], ["C", 0.8333, 0.5, 0.3655], ["C", 0.0, 0.8333, 0.3655], ["C", 0.0, 0.3333, 0.3655], ["H", 0.1667, 0.6667, 0.3421], ["H", 0.3333, 0.0, 0.3421], ["H", 0.1667, 0.1667, 0.3421], ["H", 0.3333, 0.5, 0.3421], ["H", 0.5, 0.8333, 0.3421], ["H", 0.5, 0.3333, 0.3421], ["H", 0.6667, 0.6667, 0.3421], ["H", 0.8333, 0.0, 0.3421], ["H", 0.6667, 0.1667, 0.3421], ["H", 0.8333, 0.5, 0.3421], ["H", 0.0, 0.8333, 0.3421], ["H", 0.0, 0.3333, 0.3421], ["Si", 0.9994, 0.5035, 0.9989], ["Si", 0.1682, 0.8368, 0.0], ["Si", 0.9988, 0.0067, 0.9987], ["Si", 0.1644, 0.3355, 0.9992], ["Si", 0.3303, 0.6673, 0.0009], ["Si", 0.3387, 0.1722, 0.9991], ["Si", 0.5016, 0.5079, 0.9995], ["Si", 0.666, 0.8408, 0.9993], ["Si", 0.4959, 0.9986, 0.0019], ["Si", 0.6654, 0.3394, 0.0011], ["Si", 0.8321, 0.6702, 0.9991], ["Si", 0.8308, 0.1707, 0.001], ["C", 0.1653, 0.6691, 0.014], ["C", 0.3324, 0.0037, 0.0141], ["C", 0.1684, 0.17, 0.0123], ["C", 0.3312, 0.5008, 0.0131], ["C", 0.498, 0.8333, 0.0145], ["C", 0.4996, 0.3397, 0.014], ["C", 0.6675, 0.6733, 0.0132], ["C", 0.8331, 0.0044, 0.0138], ["C", 0.6633, 0.1689, 0.0137], ["C", 0.8337, 0.5044, 0.0137], ["C", 0.0002, 0.8385, 0.0118], ["C", 0.9996, 0.3362, 0.0135], ["Si", 0.1662, 0.667, 0.0551], ["Si", 0.333, 0.0007, 0.0553], ["Si", 0.167, 0.1672, 0.0545], ["Si", 0.3327, 0.4997, 0.0549], ["Si", 0.4997, 0.8329, 0.0555], ["Si", 0.4998, 0.3346, 0.0551], ["Si", 0.6669, 0.6678, 0.0547], ["Si", 0.8335, 0.0005, 0.0551], ["Si", 0.6662, 0.1671, 0.0553], ["Si", 0.8336, 0.5011, 0.0549], ["Si", 0.9999, 0.8343, 0.0544], ["Si", 0.0002, 0.334, 0.0549], ["C", 0.1667, 0.5, 0.0688], ["C", 0.3333, 0.8333, 0.0688], ["C", 0.1667, 1.0, 0.0688], ["C", 0.3333, 0.3333, 0.0688], ["C", 0.5, 0.6667, 0.0688], ["C", 0.5, 0.1667, 0.0688], ["C", 0.6667, 0.5, 0.0688], ["C", 0.8333, 0.8333, 0.0688], ["C", 0.6667, 1.0, 0.0688], ["C", 0.8333, 0.3333, 0.0688], ["C", 0.0, 0.6667, 0.0688], ["C", 0.0, 0.1667, 0.0688], ["Si", 0.1667, 0.5, 0.1102], ["Si", 0.3333, 0.8333, 0.1102], ["Si", 0.1667, 1.0, 0.1102], ["Si", 0.3333, 0.3333, 0.1102], ["Si", 0.5, 0.6667, 0.1102], ["Si", 0.5, 0.1667, 0.1102], ["Si", 0.6667, 0.5, 0.1102], ["Si", 0.8333, 0.8333, 0.1102], ["Si", 0.6667, 1.0, 0.1102], ["Si", 0.8333, 0.3333, 0.1102], ["Si", 0.0, 0.6667, 0.1102], ["Si", 0.0, 0.1667, 0.1102], ["C", 0.1667, 0.6667, 0.124], ["C", 0.3333, 0.0, 0.124], ["C", 0.1667, 0.1667, 0.124], ["C", 0.3333, 0.5, 0.124], ["C", 0.5, 0.8333, 0.124], ["C", 0.5, 0.3333, 0.124], ["C", 0.6667, 0.6667, 0.124], ["C", 0.8333, 0.0, 0.124], ["C", 0.6667, 0.1667, 0.124], ["C", 0.8333, 0.5, 0.124], ["C", 0.0, 0.8333, 0.124], ["C", 0.0, 0.3333, 0.124], ["Si", 0.1667, 0.6667, 0.1653], ["Si", 0.3333, 0.0, 0.1653], ["Si", 0.1667, 0.1667, 0.1653], ["Si", 0.3333, 0.5, 0.1653], ["Si", 0.5, 0.8333, 0.1653], ["Si", 0.5, 0.3333, 0.1653], ["Si", 0.6667, 0.6667, 0.1653], ["Si", 0.8333, 0.0, 0.1653], ["Si", 0.6667, 0.1667, 0.1653], ["Si", 0.8333, 0.5, 0.1653], ["Si", 0.0, 0.8333, 0.1653], ["Si", 0.0, 0.3333, 0.1653], ["C", 1.0, 0.5, 0.179], ["C", 0.1667, 0.8333, 0.179], ["C", 0.0, 0.0, 0.179], ["C", 0.1667, 0.3333, 0.179], ["C", 0.3333, 0.6667, 0.179], ["C", 0.3333, 0.1667, 0.179], ["C", 0.5, 0.5, 0.179], ["C", 0.6667, 0.8333, 0.179], ["C", 0.5, 1.0, 0.179], ["C", 0.6667, 0.3333, 0.179], ["C", 0.8333, 0.6667, 0.179], ["C", 0.8333, 0.1667, 0.179], ["Si", 1.0, 0.5, 0.2204], ["Si", 0.1667, 0.8333, 0.2204], ["Si", 0.0, 0.0, 0.2204], ["Si", 0.1667, 0.3333, 0.2204], ["Si", 0.3333, 0.6667, 0.2204], ["Si", 0.3333, 0.1667, 0.2204], ["Si", 0.5, 0.5, 0.2204], ["Si", 0.6667, 0.8333, 0.2204], ["Si", 0.5, 1.0, 0.2204], ["Si", 0.6667, 0.3333, 0.2204], ["Si", 0.8333, 0.6667, 0.2204], ["Si", 0.8333, 0.1667, 0.2204], ["C", 0.1667, 0.6667, 0.2342], ["C", 0.3333, 0.0, 0.2342], ["C", 0.1667, 0.1667, 0.2342], ["C", 0.3333, 0.5, 0.2342], ["C", 0.5, 0.8333, 0.2342], ["C", 0.5, 0.3333, 0.2342], ["C", 0.6667, 0.6667, 0.2342], ["C", 0.8333, 0.0, 0.2342], ["C", 0.6667, 0.1667, 0.2342], ["C", 0.8333, 0.5, 0.2342], ["C", 0.0, 0.8333, 0.2342], ["C", 0.0, 0.3333, 0.2342], ["H", 0.1667, 0.6667, 0.2576], ["H", 0.3333, 0.0, 0.2576], ["H", 0.1667, 0.1667, 0.2576], ["H", 0.3333, 0.5, 0.2576], ["H", 0.5, 0.8333, 0.2576], ["H", 0.5, 0.3333, 0.2576], ["H", 0.6667, 0.6667, 0.2576], ["H", 0.8333, 0.0, 0.2576], ["H", 0.6667, 0.1667, 0.2576], ["H", 0.8333, 0.5, 0.2576], ["H", 0.0, 0.8333, 0.2576], ["H", 0.0, 0.3333, 0.2576], ["O", 0.5599, 0.1384, 0.9206], ["O", 0.8232, 0.3149, 0.6934], ["O", 0.5644, 0.4352, 0.7432], ["Zn", 0.3472, 0.5086, 0.6589], ["Ti", 0.5529, 0.083, 0.8459], ["Zn", 0.5193, 0.5204, 0.8867], ["O", 0.744, 0.2019, 0.8683], ["O", 0.7768, 0.2594, 0.7552], ["Ti", 0.0907, 0.2621, 0.7751], ["O", 0.0205, 0.5177, 0.6355], ["O", 0.5486, 0.2576, 0.8598], ["O", 0.2269, 0.6186, 0.8505], ["Ti", 0.8151, 0.9266, 0.7526], ["Ti", 0.219, 0.4642, 0.7181], ["O", 0.3107, 0.3689, 0.694], ["O", 0.3226, 0.6639, 0.9643], ["O", 0.4888, 0.0051, 0.6355], ["Zn", 0.1592, 0.1887, 0.6708], ["Zn", 0.0279, 0.7489, 0.7599], ["O", 0.3667, 0.1823, 0.9635], ["O", 0.0362, 0.3811, 0.736], ["O", 0.0634, 0.2374, 0.9055], ["O", 0.6947, 0.7061, 0.9019], ["O", 0.6662, 0.8555, 0.9636], ["Ti", 0.1555, 0.6752, 0.6638], ["O", 0.6369, 0.726, 0.7437], ["O", 0.8047, 0.077, 0.9157], ["Ti", 0.5147, 0.274, 0.936], ["Ti", 0.3279, 0.9999, 0.7856], ["Ti", 0.8601, 0.6192, 0.8259], ["O", 0.4997, 0.502, 0.6353], ["O", 0.9794, 0.0054, 0.6362], ["O", 0.0163, 0.6782, 0.6845], ["Zn", 0.8486, 0.5123, 0.9445], ["O", 0.1549, 0.3309, 0.9623], ["O", 0.8259, 0.1697, 0.9648], ["Ti", 0.8558, 0.2065, 0.7243], ["Zn", 0.6762, 0.5131, 0.6513], ["Ti", 0.7657, 0.7826, 0.866], ["O", 0.4546, 0.9077, 0.8623], ["O", 0.6623, 0.3482, 0.9653], ["O", 0.9957, 0.0318, 0.9624], ["Zn", 0.335, 0.4697, 0.9391], ["Zn", 0.0041, 0.9599, 0.808], ["Ti", 0.3273, 0.028, 0.6647], ["O", 0.7532, 0.6127, 0.7929], ["O", 0.0302, 0.3237, 0.8552], ["O", 0.6738, 0.3396, 0.6359], ["O", 0.8249, 0.667, 0.9631], ["O", 0.4685, 0.7042, 0.7981], ["O", 0.9644, 0.1685, 0.6861], ["O", 0.9929, 0.5886, 0.8036], ["O", 0.264, 0.3696, 0.7545], ["Zn", 0.6292, 0.0801, 0.7704], ["Zn", 0.4466, 0.5572, 0.8227], ["O", 0.8958, 0.8101, 0.7442], ["O", 0.4289, 0.9244, 0.7689], ["Ti", 0.4086, 0.3317, 0.7666], ["O", 0.6593, 0.0066, 0.6787], ["O", 0.4362, 0.3601, 0.9148], ["O", 0.3118, 0.6339, 0.7322], ["O", 0.4629, 0.3963, 0.8023], ["Zn", 0.4516, 0.746, 0.7594], ["Zn", 0.211, 0.3848, 0.8783], ["O", 0.4882, 0.8563, 0.9176], ["Ti", 0.8282, 0.0079, 0.6634], ["Zn", 0.6558, 0.1933, 0.6654], ["Zn", 0.4006, 0.266, 0.8359], ["Ti", 0.4982, 0.8458, 0.6629], ["O", 0.6045, 0.7387, 0.848], ["O", 0.3692, 0.149, 0.7611], ["O", 0.4891, 0.6942, 0.6815], ["O", 0.1907, 0.8402, 0.9642], ["O", 0.713, 0.5529, 0.8558], ["O", 0.6783, 0.5299, 0.6929], ["Zn", 0.6803, 0.7025, 0.9439], ["Zn", 0.9872, 0.3432, 0.6608], ["O", 0.1323, 0.1636, 0.8005], ["Zn", 0.4866, 0.3516, 0.7008], ["O", 0.661, 0.8602, 0.6351], ["O", 0.1677, 0.8322, 0.6355], ["O", 0.8423, 0.683, 0.6354], ["O", 0.3293, 0.8458, 0.6785], ["Ti", 0.6256, 0.0219, 0.9347], ["O", 0.7093, 0.0092, 0.7366], ["O", 0.1316, 0.8909, 0.7869], ["O", 0.4843, 0.976, 0.9661], ["O", 0.4754, 0.1751, 0.6853], ["O", 0.3935, 0.0813, 0.822], ["O", 0.9056, 0.4904, 0.8522], ["O", 0.2202, 0.7423, 0.9075], ["O", 0.505, 0.5239, 0.9636], ["Ti", 0.345, 0.7309, 0.8828], ["O", 0.1691, 0.3355, 0.6374], ["O", 0.1625, 0.516, 0.6819], ["O", 0.3738, 0.4156, 0.8546], ["O", 0.8554, 0.9893, 0.8632], ["O", 0.9985, 0.5054, 0.9638], ["Ti", 0.316, 0.8059, 0.9431], ["O", 0.9273, 0.8045, 0.8384], ["Zn", 0.6528, 0.7017, 0.7], ["Ti", 0.0597, 0.4853, 0.8329], ["Ti", 0.7286, 0.3882, 0.8734], ["Zn", 0.6308, 0.8709, 0.8144], ["O", 0.9698, 0.1235, 0.7478], ["Ti", 0.8898, 0.1589, 0.8779], ["Zn", 0.9802, 0.8333, 0.6653], ["O", 0.0533, 0.3868, 0.7973], ["O", 0.8835, 0.5656, 0.7445], ["O", 0.8274, 0.8652, 0.6846], ["O", 0.8359, 0.1745, 0.6355], ["O", 0.1662, 0.0113, 0.6809], ["O", 0.8134, 0.9285, 0.7918], ["Ti", 0.7297, 0.6155, 0.7543], ["Ti", 0.9793, 0.1697, 0.9421], ["O", 0.3244, 0.1531, 0.635], ["Zn", 0.8519, 0.5073, 0.7028], ["Zn", 0.9357, 0.4439, 0.7695], ["O", 0.3373, 0.6823, 0.6351], ["O", 0.3493, 0.5669, 0.9007], ["O", 0.7286, 0.4291, 0.9107], ["O", 0.6415, 0.0607, 0.814]]}, "structure_after_r2scan": {"lattice_angstrom": [[9.228, 5.328, 0.0], [-9.228, 5.328, 0.0], [0.0, 0.0, 45.692]], "sites_fractional": [["Si", 0.0024, 0.5019, 0.5998], ["Si", 0.167, 0.8321, 0.5997], ["Si", 0.9973, 0.0011, 0.6001], ["Si", 0.1663, 0.3317, 0.6005], ["Si", 0.3334, 0.668, 0.5991], ["Si", 0.3311, 0.1635, 0.6001], ["Si", 0.4998, 0.4993, 0.5997], ["Si", 0.6652, 0.8354, 0.5993], ["Si", 0.4977, 0.9999, 0.5997], ["Si", 0.6675, 0.3323, 0.6001], ["Si", 0.8367, 0.6708, 0.6001], ["Si", 0.8323, 0.1665, 0.5998], ["C", 0.167, 0.667, 0.5856], ["C", 0.3322, 0.9989, 0.5858], ["C", 0.1657, 0.1663, 0.5865], ["C", 0.3325, 0.4996, 0.5866], ["C", 0.499, 0.834, 0.5857], ["C", 0.4995, 0.3318, 0.5866], ["C", 0.6672, 0.6679, 0.5866], ["C", 0.8323, 0.0005, 0.5857], ["C", 0.6658, 0.1659, 0.5863], ["C", 0.8343, 0.5013, 0.5867], ["C", 0.0018, 0.8362, 0.5865], ["C", 0.0001, 0.3334, 0.5866], ["Si", 0.1667, 0.6667, 0.5445], ["Si", 0.333, 0.9997, 0.5447], ["Si", 0.1663, 0.1665, 0.545], ["Si", 0.3329, 0.4997, 0.5449], ["Si", 0.4997, 0.8335, 0.5446], ["Si", 0.4998, 0.3328, 0.545], ["Si", 0.6668, 0.6669, 0.545], ["Si", 0.8332, 0.0001, 0.5447], ["Si", 0.6664, 0.1664, 0.5449], ["Si", 0.8334, 0.5002, 0.5451], ["Si", 0.0004, 0.834, 0.5449], ["Si", 0.0, 0.3332, 0.545], ["C", 0.1667, 0.5, 0.531], ["C", 0.3333, 0.8333, 0.531], ["C", 0.1667, 1.0, 0.531], ["C", 0.3333, 0.3333, 0.531], ["C", 0.5, 0.6667, 0.531], ["C", 0.5, 0.1667, 0.531], ["C", 0.6667, 0.5, 0.531], ["C", 0.8333, 0.8333, 0.531], ["C", 0.6667, 1.0, 0.531], ["C", 0.8333, 0.3333, 0.531], ["C", 0.0, 0.6667, 0.531], ["C", 0.0, 0.1667, 0.531], ["Si", 0.1667, 0.5, 0.4896], ["Si", 0.3333, 0.8333, 0.4896], ["Si", 0.1667, 1.0, 0.4896], ["Si", 0.3333, 0.3333, 0.4896], ["Si", 0.5, 0.6667, 0.4896], ["Si", 0.5, 0.1667, 0.4896], ["Si", 0.6667, 0.5, 0.4896], ["Si", 0.8333, 0.8333, 0.4896], ["Si", 0.6667, 1.0, 0.4896], ["Si", 0.8333, 0.3333, 0.4896], ["Si", 0.0, 0.6667, 0.4896], ["Si", 0.0, 0.1667, 0.4896], ["C", 0.1667, 0.6667, 0.4758], ["C", 0.3333, 0.0, 0.4758], ["C", 0.1667, 0.1667, 0.4758], ["C", 0.3333, 0.5, 0.4758], ["C", 0.5, 0.8333, 0.4758], ["C", 0.5, 0.3333, 0.4758], ["C", 0.6667, 0.6667, 0.4758], ["C", 0.8333, 0.0, 0.4758], ["C", 0.6667, 0.1667, 0.4758], ["C", 0.8333, 0.5, 0.4758], ["C", 0.0, 0.8333, 0.4758], ["C", 0.0, 0.3333, 0.4758], ["Si", 0.1667, 0.6667, 0.4344], ["Si", 0.3333, 0.0, 0.4344], ["Si", 0.1667, 0.1667, 0.4344], ["Si", 0.3333, 0.5, 0.4344], ["Si", 0.5, 0.8333, 0.4344], ["Si", 0.5, 0.3333, 0.4344], ["Si", 0.6667, 0.6667, 0.4344], ["Si", 0.8333, 0.0, 0.4344], ["Si", 0.6667, 0.1667, 0.4344], ["Si", 0.8333, 0.5, 0.4344], ["Si", 0.0, 0.8333, 0.4344], ["Si", 0.0, 0.3333, 0.4344], ["C", 1.0, 0.5, 0.4208], ["C", 0.1667, 0.8333, 0.4208], ["C", 0.0, 0.0, 0.4208], ["C", 0.1667, 0.3333, 0.4208], ["C", 0.3333, 0.6667, 0.4208], ["C", 0.3333, 0.1667, 0.4208], ["C", 0.5, 0.5, 0.4208], ["C", 0.6667, 0.8333, 0.4208], ["C", 0.5, 1.0, 0.4208], ["C", 0.6667, 0.3333, 0.4208], ["C", 0.8333, 0.6667, 0.4208], ["C", 0.8333, 0.1667, 0.4208], ["Si", 1.0, 0.5, 0.3793], ["Si", 0.1667, 0.8333, 0.3793], ["Si", 0.0, 0.0, 0.3793], ["Si", 0.1667, 0.3333, 0.3793], ["Si", 0.3333, 0.6667, 0.3793], ["Si", 0.3333, 0.1667, 0.3793], ["Si", 0.5, 0.5, 0.3793], ["Si", 0.6667, 0.8333, 0.3793], ["Si", 0.5, 1.0, 0.3793], ["Si", 0.6667, 0.3333, 0.3793], ["Si", 0.8333, 0.6667, 0.3793], ["Si", 0.8333, 0.1667, 0.3793], ["C", 0.1667, 0.6667, 0.3655], ["C", 0.3333, 0.0, 0.3655], ["C", 0.1667, 0.1667, 0.3655], ["C", 0.3333, 0.5, 0.3655], ["C", 0.5, 0.8333, 0.3655], ["C", 0.5, 0.3333, 0.3655], ["C", 0.6667, 0.6667, 0.3655], ["C", 0.8333, 0.0, 0.3655], ["C", 0.6667, 0.1667, 0.3655], ["C", 0.8333, 0.5, 0.3655], ["C", 0.0, 0.8333, 0.3655], ["C", 0.0, 0.3333, 0.3655], ["H", 0.1667, 0.6667, 0.3421], ["H", 0.3333, 0.0, 0.3421], ["H", 0.1667, 0.1667, 0.3421], ["H", 0.3333, 0.5, 0.3421], ["H", 0.5, 0.8333, 0.3421], ["H", 0.5, 0.3333, 0.3421], ["H", 0.6667, 0.6667, 0.3421], ["H", 0.8333, 0.0, 0.3421], ["H", 0.6667, 0.1667, 0.3421], ["H", 0.8333, 0.5, 0.3421], ["H", 0.0, 0.8333, 0.3421], ["H", 0.0, 0.3333, 0.3421], ["Si", 0.9999, 0.5, 0.999], ["Si", 0.1687, 0.8323, 0.9999], ["Si", 0.9998, 0.0013, 0.9994], ["Si", 0.1653, 0.3311, 0.9992], ["Si", 0.3302, 0.6634, 0.0014], ["Si", 0.3393, 0.1666, 0.9993], ["Si", 0.5012, 0.5039, 0.9996], ["Si", 0.6665, 0.8364, 0.9996], ["Si", 0.4961, 0.9933, 0.0015], ["Si", 0.6655, 0.3346, 0.0011], ["Si", 0.8322, 0.6653, 0.999], ["Si", 0.833, 0.1674, 0.0008], ["C", 0.1653, 0.6656, 0.0142], ["C", 0.3331, 0.9991, 0.0141], ["C", 0.1694, 0.166, 0.0124], ["C", 0.3313, 0.4971, 0.0133], ["C", 0.4988, 0.8297, 0.0146], ["C", 0.5, 0.3359, 0.0138], ["C", 0.668, 0.6695, 0.0131], ["C", 0.8338, 0.0008, 0.0139], ["C", 0.6641, 0.1648, 0.0133], ["C", 0.8335, 0.5002, 0.0137], ["C", 0.0004, 0.8336, 0.0119], ["C", 0.0007, 0.3333, 0.0134], ["Si", 0.1661, 0.6663, 0.0552], ["Si", 0.333, 0.9997, 0.0552], ["Si", 0.1673, 0.1665, 0.0545], ["Si", 0.3326, 0.499, 0.055], ["Si", 0.4998, 0.8324, 0.0555], ["Si", 0.4998, 0.334, 0.055], ["Si", 0.667, 0.6672, 0.0547], ["Si", 0.8334, 0.9999, 0.0551], ["Si", 0.6662, 0.1662, 0.0551], ["Si", 0.8335, 0.5003, 0.0549], ["Si", 1.0, 0.8333, 0.0544], ["Si", 0.0004, 0.3335, 0.0548], ["C", 0.1667, 0.5, 0.0688], ["C", 0.3333, 0.8333, 0.0688], ["C", 0.1667, 1.0, 0.0688], ["C", 0.3333, 0.3333, 0.0688], ["C", 0.5, 0.6667, 0.0688], ["C", 0.5, 0.1667, 0.0688], ["C", 0.6667, 0.5, 0.0688], ["C", 0.8333, 0.8333, 0.0688], ["C", 0.6667, 1.0, 0.0688], ["C", 0.8333, 0.3333, 0.0688], ["C", 0.0, 0.6667, 0.0688], ["C", 0.0, 0.1667, 0.0688], ["Si", 0.1667, 0.5, 0.1102], ["Si", 0.3333, 0.8333, 0.1102], ["Si", 0.1667, 1.0, 0.1102], ["Si", 0.3333, 0.3333, 0.1102], ["Si", 0.5, 0.6667, 0.1102], ["Si", 0.5, 0.1667, 0.1102], ["Si", 0.6667, 0.5, 0.1102], ["Si", 0.8333, 0.8333, 0.1102], ["Si", 0.6667, 1.0, 0.1102], ["Si", 0.8333, 0.3333, 0.1102], ["Si", 0.0, 0.6667, 0.1102], ["Si", 0.0, 0.1667, 0.1102], ["C", 0.1667, 0.6667, 0.124], ["C", 0.3333, 0.0, 0.124], ["C", 0.1667, 0.1667, 0.124], ["C", 0.3333, 0.5, 0.124], ["C", 0.5, 0.8333, 0.124], ["C", 0.5, 0.3333, 0.124], ["C", 0.6667, 0.6667, 0.124], ["C", 0.8333, 0.0, 0.124], ["C", 0.6667, 0.1667, 0.124], ["C", 0.8333, 0.5, 0.124], ["C", 0.0, 0.8333, 0.124], ["C", 0.0, 0.3333, 0.124], ["Si", 0.1667, 0.6667, 0.1653], ["Si", 0.3333, 0.0, 0.1653], ["Si", 0.1667, 0.1667, 0.1653], ["Si", 0.3333, 0.5, 0.1653], ["Si", 0.5, 0.8333, 0.1653], ["Si", 0.5, 0.3333, 0.1653], ["Si", 0.6667, 0.6667, 0.1653], ["Si", 0.8333, 0.0, 0.1653], ["Si", 0.6667, 0.1667, 0.1653], ["Si", 0.8333, 0.5, 0.1653], ["Si", 0.0, 0.8333, 0.1653], ["Si", 0.0, 0.3333, 0.1653], ["C", 1.0, 0.5, 0.179], ["C", 0.1667, 0.8333, 0.179], ["C", 0.0, 0.0, 0.179], ["C", 0.1667, 0.3333, 0.179], ["C", 0.3333, 0.6667, 0.179], ["C", 0.3333, 0.1667, 0.179], ["C", 0.5, 0.5, 0.179], ["C", 0.6667, 0.8333, 0.179], ["C", 0.5, 1.0, 0.179], ["C", 0.6667, 0.3333, 0.179], ["C", 0.8333, 0.6667, 0.179], ["C", 0.8333, 0.1667, 0.179], ["Si", 1.0, 0.5, 0.2204], ["Si", 0.1667, 0.8333, 0.2204], ["Si", 0.0, 0.0, 0.2204], ["Si", 0.1667, 0.3333, 0.2204], ["Si", 0.3333, 0.6667, 0.2204], ["Si", 0.3333, 0.1667, 0.2204], ["Si", 0.5, 0.5, 0.2204], ["Si", 0.6667, 0.8333, 0.2204], ["Si", 0.5, 1.0, 0.2204], ["Si", 0.6667, 0.3333, 0.2204], ["Si", 0.8333, 0.6667, 0.2204], ["Si", 0.8333, 0.1667, 0.2204], ["C", 0.1667, 0.6667, 0.2342], ["C", 0.3333, 0.0, 0.2342], ["C", 0.1667, 0.1667, 0.2342], ["C", 0.3333, 0.5, 0.2342], ["C", 0.5, 0.8333, 0.2342], ["C", 0.5, 0.3333, 0.2342], ["C", 0.6667, 0.6667, 0.2342], ["C", 0.8333, 0.0, 0.2342], ["C", 0.6667, 0.1667, 0.2342], ["C", 0.8333, 0.5, 0.2342], ["C", 0.0, 0.8333, 0.2342], ["C", 0.0, 0.3333, 0.2342], ["H", 0.1667, 0.6667, 0.2576], ["H", 0.3333, 0.0, 0.2576], ["H", 0.1667, 0.1667, 0.2576], ["H", 0.3333, 0.5, 0.2576], ["H", 0.5, 0.8333, 0.2576], ["H", 0.5, 0.3333, 0.2576], ["H", 0.6667, 0.6667, 0.2576], ["H", 0.8333, 0.0, 0.2576], ["H", 0.6667, 0.1667, 0.2576], ["H", 0.8333, 0.5, 0.2576], ["H", 0.0, 0.8333, 0.2576], ["H", 0.0, 0.3333, 0.2576], ["O", 0.5648, 0.1144, 0.9204], ["O", 0.8191, 0.2913, 0.6937], ["O", 0.5605, 0.3957, 0.7428], ["Zn", 0.3467, 0.4991, 0.6586], ["Ti", 0.5557, 0.0414, 0.8456], ["Zn", 0.5305, 0.4866, 0.8854], ["O", 0.7456, 0.1598, 0.8682], ["O", 0.7733, 0.2204, 0.755], ["Ti", 0.0898, 0.2189, 0.7741], ["O", 0.0213, 0.5101, 0.6357], ["O", 0.5514, 0.2162, 0.8592], ["O", 0.222, 0.5773, 0.8515], ["Ti", 0.815, 0.8907, 0.7518], ["Ti", 0.2123, 0.4277, 0.7166], ["O", 0.3114, 0.3492, 0.6921], ["O", 0.3212, 0.659, 0.9651], ["O", 0.489, 0.9973, 0.6359], ["Zn", 0.1654, 0.1713, 0.6652], ["Zn", 0.0288, 0.7136, 0.7565], ["O", 0.368, 0.1691, 0.9638], ["O", 0.0305, 0.3409, 0.7353], ["O", 0.0661, 0.2151, 0.9056], ["O", 0.6991, 0.6726, 0.9021], ["O", 0.6665, 0.8486, 0.9635], ["Ti", 0.1562, 0.6618, 0.6638], ["O", 0.6339, 0.6887, 0.7442], ["O", 0.8085, 0.0499, 0.9164], ["Ti", 0.5182, 0.2455, 0.9366], ["Ti", 0.328, 0.9531, 0.7857], ["Ti", 0.8551, 0.5741, 0.8255], ["O", 0.5008, 0.4973, 0.6355], ["O", 0.9828, 0.0031, 0.6363], ["O", 0.0167, 0.6624, 0.6854], ["Zn", 0.8469, 0.5037, 0.9442], ["O", 0.1561, 0.3196, 0.9623], ["O", 0.8333, 0.1641, 0.9645], ["Ti", 0.8501, 0.1732, 0.7224], ["Zn", 0.6764, 0.5064, 0.6512], ["Ti", 0.774, 0.7476, 0.8661], ["O", 0.4592, 0.8666, 0.8621], ["O", 0.6627, 0.3394, 0.9651], ["O", 0.9975, 0.0192, 0.963], ["Zn", 0.3386, 0.4323, 0.9378], ["Zn", 0.0043, 0.9147, 0.8067], ["Ti", 0.3258, 0.0115, 0.6646], ["O", 0.7493, 0.5695, 0.7924], ["O", 0.0312, 0.2823, 0.854], ["O", 0.6729, 0.333, 0.6361], ["O", 0.8234, 0.6582, 0.963], ["O", 0.4664, 0.6595, 0.799], ["O", 0.9646, 0.1523, 0.6859], ["O", 0.9866, 0.541, 0.8034], ["O", 0.26, 0.3203, 0.7527], ["Zn", 0.6289, 0.0385, 0.7696], ["Zn", 0.451, 0.513, 0.8226], ["O", 0.891, 0.7693, 0.7429], ["O", 0.4304, 0.8781, 0.7698], ["Ti", 0.4045, 0.2848, 0.7659], ["O", 0.6615, 0.9935, 0.6796], ["O", 0.4452, 0.3375, 0.9154], ["O", 0.3062, 0.5891, 0.734], ["O", 0.4579, 0.3494, 0.8017], ["Zn", 0.4525, 0.7003, 0.76], ["Zn", 0.2145, 0.3558, 0.8771], ["O", 0.4878, 0.8304, 0.9179], ["Ti", 0.8286, 0.9929, 0.6632], ["Zn", 0.6572, 0.1793, 0.6634], ["Zn", 0.403, 0.2236, 0.8358], ["Ti", 0.4999, 0.8344, 0.6631], ["O", 0.6147, 0.7025, 0.8477], ["O", 0.3752, 0.1046, 0.7615], ["O", 0.4902, 0.6832, 0.6821], ["O", 0.1895, 0.832, 0.964], ["O", 0.7117, 0.51, 0.8561], ["O", 0.679, 0.5125, 0.6934], ["Zn", 0.6764, 0.69, 0.9435], ["Zn", 0.9901, 0.3299, 0.6598], ["O", 0.1315, 0.1186, 0.7991], ["Zn", 0.4865, 0.3322, 0.6997], ["O", 0.6615, 0.8522, 0.6352], ["O", 0.1691, 0.8228, 0.6359], ["O", 0.8426, 0.6777, 0.6359], ["O", 0.3294, 0.8329, 0.6789], ["Ti", 0.6268, 0.9908, 0.935], ["O", 0.7068, 0.9702, 0.7361], ["O", 0.1305, 0.8451, 0.7855], ["O", 0.4837, 0.9645, 0.9657], ["O", 0.4754, 0.1569, 0.6849], ["O", 0.3922, 0.0361, 0.822], ["O", 0.9046, 0.4474, 0.8519], ["O", 0.2207, 0.7169, 0.9074], ["O", 0.5038, 0.52, 0.9638], ["Ti", 0.3417, 0.695, 0.8837], ["O", 0.1677, 0.3285, 0.6369], ["O", 0.1623, 0.5006, 0.6822], ["O", 0.3777, 0.3754, 0.8549], ["O", 0.8659, 0.9528, 0.8648], ["O", 0.9988, 0.5015, 0.9638], ["Ti", 0.3125, 0.7935, 0.9432], ["O", 0.9277, 0.7614, 0.8374], ["Zn", 0.6517, 0.6837, 0.6999], ["Ti", 0.0595, 0.4446, 0.832], ["Ti", 0.7316, 0.3459, 0.8736], ["Zn", 0.632, 0.828, 0.8139], ["O", 0.9677, 0.0835, 0.7469], ["Ti", 0.8946, 0.1228, 0.8781], ["Zn", 0.9805, 0.8178, 0.6662], ["O", 0.0562, 0.3467, 0.7963], ["O", 0.8817, 0.5274, 0.744], ["O", 0.8262, 0.8504, 0.685], ["O", 0.8324, 0.1661, 0.6359], ["O", 0.164, 0.9925, 0.6809], ["O", 0.8147, 0.8882, 0.7912], ["Ti", 0.727, 0.5756, 0.7536], ["Ti", 0.982, 0.1558, 0.9426], ["O", 0.3176, 0.1448, 0.6357], ["Zn", 0.852, 0.4842, 0.7013], ["Zn", 0.9345, 0.4037, 0.7688], ["O", 0.3371, 0.6743, 0.6354], ["O", 0.3522, 0.5364, 0.9004], ["O", 0.7389, 0.4006, 0.9102], ["O", 0.642, 0.0175, 0.8138]]}, "definitions": "The barrier for holes is the channel's valence edge less the insulator's, and that for electrons is the insulator's conduction edge less the channel's. By our own rule, the glass's valence edge passes over one filled level for every 20 anions, which in oxides usually puts it 0.2 to 0.7 eV under the highest, and with nitrogen can put it further. Its conduction edge passes over up to as many empty levels that are spread over fewer than ten atoms.", "run_times": ["r²SCAN and HSE06 on the channel's crystal (8 atoms): 8 s on 16 vCPUs (Intel Xeon).", "melt, quench and vibrations of the glass with PET-MAD, 6 runs (115 atoms): 2,276 to 3,147 s each on 4 vCPUs (AMD EPYC).", "r²SCAN relaxation of the glass in the DFT code, 6 runs (115 atoms): 285 to 706 s each on 16 vCPUs (AMD EPYC, Intel Xeon).", "levels of the glass in the DFT code, once with HSE06 and twice with dielectric-dependent PBE0, 6 runs (115 atoms): 351 to 687 s each on 16 vCPUs (AMD EPYC, Intel Xeon).", "melt and quench of the insulator on the channel with PET-MAD, 10 runs (290 atoms): 1,409 to 2,387 s each on 16 vCPUs (AMD EPYC).", "r²SCAN relaxation of the stack in the DFT code, 10 runs (386 atoms): 300 to 532 s each on 16 vCPUs (AMD EPYC, Intel Xeon)."]}